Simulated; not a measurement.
{"formula": "Ca2Pt2Ag", "space_group": "Immm", "property": "orbital make-up of the electronic states", "method": {"name": "r²SCAN, with Löwdin's projections of the states", "program": "our DFT code", "known_error": "In our tests on 61 crystals, our DFT code and VASP agreed within 0.05 eV on a centre and 1 point on a share nine times in ten, but another choice of orbitals often changes a share by 10 to 60% of itself, and typically moves a centre by 0.1 eV, or by 0.3 for an early metal's d and 0.7 for a metal's p."}, "notes": ["Our DFT code projects the states on free atoms' orbitals, made orthogonal by Löwdin's method, and our own script averages over energy, so counts and shares are approximate.", "A shell's centre is the mean energy of the middle 80% of its filled states, over all its element's atoms, and its marks are the means around their 10% and 90% points. Its count includes its share of the bonds, so a formally empty shell has one too.", "Energies are from the Fermi level, and states are counted down to −12 eV. A shell may have gaps between its marks, so its centre is a mean and needn't be a level. Weight in a distant band can pull a mark far out, and the centre too.", "Densities of states are of both spins, and are converged to about 5%, except beside narrow peaks and in dips. Those at the Fermi level are averaged over about 0.1 eV, so beside a steep edge they take in its tail.", "The empty d shell of Ca is projected on for the shares, and not for the counts.", "The d shell of Ca is wide enough to take in part of the neighbours' states, so its weight at the Fermi level can be too high.", "These states are calculated without spin–orbit coupling, which would split Pt 5d."], "caution": "Some of these results are doubtful; see the notes after them.", "structure": {"cell": {"a": 4.488, "b": 5.72, "c": 8.403}, "sites": [["Ca", "4i", 0, 0, 0.2989], ["Pt", "4g", 0, 0.271, 0], ["Ag", "2b", 0, 0.5, 0.5]], "relaxed_in": "r²SCAN", "starting_structure": "a calculated one, made by putting other elements into a structure from the Materials Project or the Crystallography Open Database and relaxing it with the learned potential PET-OMat"}, "values": {"filled_shells": {"Pt 5d": {"electrons_per_atom": 9.4, "centre_eV": -2.94, "lower_mark_eV": -4.6, "upper_mark_eV": -1.6}, "Ag 4d": {"electrons_per_atom": 9.9, "centre_eV": -4.92, "lower_mark_eV": -5.6, "upper_mark_eV": -3.0}}, "states_at_the_fermi_level_per_eV_per_atom": 0.31, "mean_states_per_eV_per_atom_in_ranges_from_the_fermi_level": {"−1.5 to 0 eV": 0.37, "−0.3 to 0 eV": 0.27, "0 to 0.3 eV": 0.34, "0 to 1.5 eV": 0.45}, "shares_at_the_fermi_level_percent": {"Pt 5d": 24, "Ca 3d": 24, "Ag 4d": 4, "the rest": 48}, "states_at_the_fermi_level_per_eV_per_atom_of_its_element": {"Ca 3d": 0.18, "Pt 5d": 0.19, "Ag 4d": 0.057}}, "ground_state": {"method": "r²SCAN", "program": "our DFT code", "energy_above_hull_meV_per_atom": 0, "magnetic_order": "none"}, "notes_on_the_results": {"notes": ["Within 1.5 eV of the Fermi level the density of states, per eV and atom and averaged over about 0.1 eV, is highest (0.81) at the lower end of that range. Within 1.5 eV of the Fermi level it is lowest (0.27) at −0.25 eV.", "The rest of the states lies in shells that aren't named, such as most elements' outer s, or in no orbital, as between the atoms. At the Fermi level it is so large that the named shells are a poor description. Most metals' empty p shells aren't projected on, so their neighbours' counts and shares take in part of that weight."]}, "run_times": {"this_property": ["Our DFT code, r²SCAN single point with density of states, 2 runs (5 atoms, 10×10×10 k-mesh, 19×19×19 k-mesh for the density of states): 24 to 26 s each on 16 vCPUs (AMD EPYC).", "Of these, the runs added for the analysis of the shells (methods run: r²SCAN) used 6.9 vCPU-minutes.", "Of these, the runs added for the analysis of the Fermi level (methods run: r²SCAN) used 6.4 vCPU-minutes.", "A calculation may also rest on runs that weren't added for it."]}}